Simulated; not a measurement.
{"formula": "Be2GeSiP4", "space_group": "I-4", "property": "spin–orbit splittings at the band edges", "method": {"name": "r²SCAN with spin–orbit coupling", "program": "dft", "known_error": "In our tests on 11 semiconductors with no atom heavier than tellurium, r²SCAN's split-off energies were typically 5% under the measured ones (in Carrier and Wei, arXiv:cond-mat/0403409), while its gaps are usually too narrow, and its spin splittings have had only one test against measurement (Sakano et al., arXiv:1205.3005)."}, "notes": ["The bands, and so the gap, were made self-consistent with spin–orbit coupling, with no atom moved.", "Coordinates of k are in the reciprocal axes of the conventional cell."], "structure": {"cell": {"a": 5.151, "c": 10.295}, "sites": [["Be", "2a", 0, 0, 0], ["Be", "2c", 0, 0.5, 0.25], ["Ge", "2b", 0, 0, 0.5], ["Si", "2d", 0, 0.5, 0.75], ["P", "8g", 0.2306, 0.2437, 0.1274]], "relaxed_in": "r²SCAN", "starting_structure": "a calculated one from the Open Quantum Materials Database"}, "values": {"r²SCAN_gap_without_the_coupling_eV": 1.09, "r²SCAN_gap_with_the_coupling_eV": 1.06, "valence_top_at": "Γ", "conduction_bottom_at": "zone-boundary point k = (0, 0, 1)", "valence_split_off_energy_eV": 0.069, "valence_spin_splitting_meV": 0, "valence_spin_splitting_coefficient_α_eV_Å": "under 0.05", "conduction_spin_splitting_meV": 0, "conduction_spin_splitting_coefficient_α_eV_Å": "under 0.05"}, "ground_state": {"method": "r²SCAN", "program": "dft", "energy_above_hull_meV_per_atom": 0, "magnetic_order": "none"}, "notes_on_the_results": {"notes": ["Without the coupling, the valence edge at Γ has three levels within 55 meV. With it, the second pair of levels there lies 26 meV lower than the first, and the third 99 meV lower. That fits one threefold level which the crystal field has split, with a split-off energy of 69 meV, though the levels' orbitals weren't examined.", "Without the coupling, the conduction edge isn't a threefold level that lies clear of the other bands, so it gets no split-off energy.", "Spins at the valence edge: the band's two branches lie within 1 meV of each other. Near Γ they have no splitting that is linear in k, or one with a coefficient under 0.05 eV Å.", "Spins at the conduction edge: the band's two branches lie within 1 meV of each other. Near the zone-boundary point k = (0, 0, 1) they have no splitting that is linear in k, or one with a coefficient under 0.05 eV Å.", "The remaining notes are on the crystal's structure and ground state.", "At its size, the gap in r²SCAN is typically 20 to 40% too narrow, by our tests, and can be under half the real one."]}, "run_times": {"this_property": ["r²SCAN+SOC single point with band energies (8 atoms, 75 k-points, with a search for the band edges): 39 s on 16 vCPUs (AMD EPYC)."]}}